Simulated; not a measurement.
{"material": "amorphous Ge₃₂Se₂₅Te₂₄S₁₉", "family": "infrared chalcogenide glasses", "design": {"base": "Ge", "second": "Te", "second_percent": 24, "third": "Se", "third_percent": 25, "fourth": "S", "fourth_percent": 19}, "nominal_atomic_percent": {"Ge": 32.0, "S": 19.0, "Se": 25.0, "Te": 24.0}, "method": "A learned potential (a NEP) cooled 6 melts of about 100 atoms (starting temperature 1200 K) at 0.7 K/ps, under 0.3 GPa, and another, PET-MAD, annealed them. r²SCAN+rVV10 then relaxed each glass's atoms and volume at 0 K. The melts were cooled under a load, which was chosen to bring six trial glasses near their measured densities. So fast a quench leaves more disorder than a real glass has, and the composition may really crystallise or unmix. VASP then calculated the cells in r²SCAN+rVV10 at one k-point, without spin. A learned potential proposes how the ions follow a strain or a field, and directions in which it slides are pinned. That can leave one cell's modulus a fifth too high. The moduli are Voigt's averages, an upper bound. Neighbours are counted within 0.4 Å of the sum of their covalent radii but not across four-membered rings, and their means are over the atoms. The mean bond length averages each kind of bond's median. The formation energy is from the elements' crystals and molecules, with no correction. The electrons' responses are plain r²SCAN's. The spectrum is of independent electrons on a finer mesh, with the empty bands raised by HSE06's shift. Tauc's line is fitted where α is 100,000 to 400,000 per cm. The index is at 1550 nm, from that spectrum alone. The index leaves out the defects' absorption, below the Tauc gap or under 0.25 eV in r²SCAN. A nearly gapless cell's index can be a fifth from the others'.", "check_against_measurements": {"summary": "Against measurements on chalcogenide films and glasses, this method's mean error, and its root-mean-square error in a change, were: density 3% low and 4% (32 cases, and 1 with no value); Young's modulus 14% low and 20% (32 cases); index 7% high and 11% (18 cases); dielectric constant κ 4% high and 24% (8 cases, and 2 with no value); Tauc gap 22% low and 29% (27 cases). Over amorphous materials of all sorts, they were 1% high and 2% for 50 bond lengths, and 1% high and 13% for 53 coordination numbers. Between like materials the Tauc gap did no better than predicting no change. There were too few cases to judge dielectric constant κ. No formation energy or thermal conductivity was compared.", "properties": {"density": {"bar": "met", "least_change_taken_as_resolved": "10%"}, "Young's modulus": {"bar": "missed, with an error in a change of 20%, against a bar of 13% and 44% for predicting no change", "least_change_taken_as_resolved": "22%"}, "refractive index": {"bar": "missed, with an error in a change of 11%, against a bar of 3.5% and 22% for predicting no change", "least_change_taken_as_resolved": "13%"}, "mean bond length": {"bar": "missed, with an error in a change of 2.7% among films, against a bar of 2% and 22% for predicting no change", "least_change_taken_as_resolved": "4%"}, "mean coordination number": {"bar": "missed, with an error in a change of 13% (15% among films), against a bar of 10% and 69% for predicting no change", "least_change_taken_as_resolved": "17%"}}, "failed": {"Tauc gap, between like materials": "an error in a change of 29%, against a bar of 9% and 24% for predicting no change"}}, "remarks": ["Tauc's line is fitted to the cells' mean r²SCAN spectrum of independent electrons, raised by that much, where α is 100,000 to 400,000 cm⁻¹."], "density_g_per_cm3": {"mean": 4.292, "standard_error": 0.013, "cells": 6}, "youngs_modulus_gpa": {"mean": 17.864, "standard_error": 0.925, "cells": 6}, "refractive_index": {"mean": 2.886, "standard_error": 0.036, "cells": 4}, "static_dielectric_constant": {"mean": 11.795, "standard_error": 0.162, "cells": 4}, "tauc_gap_ev": {"mean": 1.048, "standard_error": 0.063, "cells": 4}, "mean_coordination": {"mean": 2.657, "standard_error": 0.012, "cells": 6}, "mean_bond_length_angstrom": {"mean": 2.432, "standard_error": 0.004, "cells": 6}, "formation_energy_ev_per_atom": {"mean": -0.132, "standard_error": 0.003, "cells": 6}, "neighbours": {"Ge": {"Ge": {"number": 0.104, "median_distance_angstrom": 2.496}, "S": {"number": 1.177, "median_distance_angstrom": 2.246}, "Se": {"number": 1.547, "median_distance_angstrom": 2.381}, "Te": {"number": 1.026, "median_distance_angstrom": 2.623}}, "S": {"Ge": {"number": 1.982, "median_distance_angstrom": 2.246}, "Te": {"number": 0.035, "median_distance_angstrom": 2.538}}, "Se": {"Ge": {"number": 1.98, "median_distance_angstrom": 2.381}, "Te": {"number": 0.073, "median_distance_angstrom": 2.554}}, "Te": {"Ge": {"number": 1.368, "median_distance_angstrom": 2.623}, "S": {"number": 0.028, "median_distance_angstrom": 2.538}, "Se": {"number": 0.076, "median_distance_angstrom": 2.554}, "Te": {"number": 0.708, "median_distance_angstrom": 2.772}}}, "spectrum": {"note": "Near and below the gap it includes the defect states that so fast a quench leaves.", "photon_energy_ev": [0.5, 1.0, 1.5, 2.0, 2.5, 3.0, 3.5, 4.0], "epsilon_2": [0.0, 0.089, 1.57, 3.599, 5.747, 6.461, 6.758, 6.792]}, "notes_on_the_results": {"remarks": ["HSE06's highest filled and lowest empty levels at Γ, which may be a defect's, lie 0.95, 0.95, 1.23, 1.38 eV apart in the cells. It puts the six levels on each side of the gap 0.46 eV further apart, on average, than r²SCAN does.", "The cells' own indices are 2.900, 2.982, 2.826, 2.834, and those cells' mean density is 4.304 g/cm³."]}, "run_times": ["melt and quench on a learned NEP in LAMMPS, and an anneal on PET-MAD-S 1.6, 6 runs (100 atoms): 1,050 to 1,089 s each on 4 vCPUs (AMD EPYC).", "r²SCAN+rVV10 relaxation in VASP, 6 runs (100 atoms): 849 to 1,604 s each on 16 vCPUs (AMD EPYC, Intel Xeon).", "r²SCAN response to a field in VASP, 4 runs (100 atoms): 1,601 to 2,598 s each on 16 vCPUs (AMD EPYC, Intel Xeon).", "r²SCAN+rVV10 force constants in VASP, 4 runs (100 atoms): 528 to 1,010 s each on 16 vCPUs (AMD EPYC, Intel Xeon).", "r²SCAN+rVV10 elastic constants in VASP, 6 runs (100 atoms): 808 to 1,533 s each on 16 vCPUs (AMD EPYC, Intel Xeon).", "HSE06 levels in VASP, 4 runs (100 atoms): 151 to 226 s each on 16 vCPUs (AMD EPYC, Intel Xeon).", "r²SCAN optical spectrum in VASP, 4 runs (100 atoms): 519 to 759 s each on 16 vCPUs (AMD EPYC, Intel Xeon)."]}